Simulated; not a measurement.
{"formula": "CdScInCl6", "space_group": "P312", "property": "band gap", "method": {"name": "HSE06, without phonons or spin–orbit coupling, but for the values that name the coupling", "program": "dft", "known_error": "In our tests on 31 oxides and halides of Zn, Cd, Ga, In, Ge, Sn or Sb, HSE06's gap was nearly always narrower than the measured one, by 0.55 eV on average."}, "values": {"band_gap_eV": 3.38, "gap_type": "direct", "valence_top_at": "A", "conduction_bottom_at": "A", "least_direct_gap_eV": 3.38, "band_gap_with_spin_orbit_eV": 3.37}, "structure": {"cell": {"a": 6.679, "c": 6.644}, "sites": [["Cd", "1a", 0, 0, 0], ["Sc", "1c", "1/3", "2/3", 0], ["In", "1f", "2/3", "1/3", 0.5], ["Cl", "6l", 0.0486, 0.3479, 0.2204]], "relaxed_in": "r²SCAN+rVV10", "starting_structure": "a calculated one from the Alexandria database"}, "ground_state": {"method": "r²SCAN+rVV10", "program": "dft", "energy_above_hull_meV_per_atom": 27, "band_gap_eV": 2.55, "magnetic_order": "none"}, "notes_on_the_results": {"notes": ["The gap with spin–orbit coupling is HSE06's, less the 0.01 eV that the coupling takes from the gap in r²SCAN on this structure."]}, "run_times": {"this_property": ["HSE06 single point with band energies (9 atoms, 4×4×4 k-mesh, bands at 1 k-point): 49 s on 16 vCPUs (Intel Xeon).", "r²SCAN single point, 2 runs (9 atoms): 7 s (4×4×4 k-mesh) and 20 s (192 k-points) on 4 vCPUs (Intel Xeon).", "r²SCAN single point with band energies, 2 runs (9 atoms, 4×4×4 k-mesh): 16 s (bands at 11 k-points) and 21 s (bands at 48 k-points) on 4 vCPUs (Intel Xeon).", "r²SCAN+SOC single point with band energies (9 atoms, 4×4×4 k-mesh, with a search for the band edges over many further k-points): 41 s on 16 vCPUs (Intel Xeon).", "Together these used 28 vCPU-minutes.", "Of these, the runs added for a study of the band edges with spin–orbit coupling (methods run: r²SCAN, r²SCAN+SOC) used 15 vCPU-minutes.", "A calculation may also rest on runs that weren't added for it."]}}